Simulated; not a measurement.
{"film": "amorphous In–Ga oxide (In:Ga = 3:1)", "defect": "one H in an oxygen vacancy", "method": "Plane-wave PAW DFT in VASP 6.6.1, with the potentials In_d, Ga_d_GW, Zn, O and H, at 450 eV, in a periodic amorphous cell of about 72 metal atoms, made self-consistent at the one k-point (¼, ¼, ¼). Each run begins with a rough one in PBEsol, which in a charged cell gives a BRMIX warning, as it starts from neutral atoms. Every run is a single point at a structure that r²SCAN relaxed in our DFT code, in a cell that a learned potential had quenched. A defect's structure is a minimum from a search about one site. It needn't be the lowest there, nor its charge the stable one. The cell has one defect for about 100 O, and a uniform background cancels any charge. Its O are matched to the perfect film's by the least movement, which also names any vacant site, and a distance from the defect is from the nearest of that site and its H. r²SCAN and LAK are meta-GGAs, and HSE06 is a screened hybrid. A quadrupole coupling, as NMR sees it, is C_Q = eQV_zz/h, where V_zz is the largest principal value in size of the electric field gradient at the nucleus, with the atoms at rest and no spin. η is that tensor's asymmetry, from 0 to 1, and near 1 the sign of C_Q means little. Q is 2.85783 for ²H, −25.58 for ¹⁷O, 772 for ¹¹⁵In, 107 for ⁷¹Ga and 122 for ⁶⁷Zn, in mb (Pyykkö, Mol. Phys. 116, 1328, 2018), the last good to 8%. The cores are frozen, so their polarisation is left out. The atoms described are any H, any hydroxyl's O, the nearest metal to any H on metal and, where electrons are trapped, the nearby metal or pair of metals whose spheres gain most s electrons in r²SCAN. Beside an H, those must also match the metals that hold the electrons in our DFT code. If that leaves no O or no metal, the most changed one is added, which is that within 4 Å whose 1s level the defect moves most, up or down. In, Ga and Zn count as bonded to O within 2.65, 2.35 and 2.5 Å, and to H within 2.45, 2.2 and 2.25, and H to O within 1.3.", "film's_making": "The film is modelled by 8 cubic, periodic and stoichiometric cells of 180 atoms, with no surface and no hydrogen of their own. A learned potential cooled each from a melt, at 10 K/ps from 1,900 to 700 K, at no pressure. r²SCAN relaxed the cells to zero pressure, though a cube keeps a shear stress of about 1 GPa, and aged them: it put a vacancy (neutral, and +2) or a proton at each O, or a hydride beside each metal atom, relaxed, undid that and relaxed again, and kept any form that was over 0.04 eV lower with no O–O or metal–metal bond. A wider search can still find lower ones. A sputtered or ALD film isn't made so, and its structure may differ.", "known_errors": "Against PySCF's r²SCAN with all electrons in 11 small molecules, the gradients at In, Ga and Zn were on average 10 to 12% too small with the usual potentials, and 2 to 4% with semicore ones, which free the next s and p shells. With either they were about 4% too small at O, and 3% too large at H. In four cells of amorphous InGaZnO₄, semicore potentials raised In's by 10%, Ga's by 9% and Zn's by 4%. No value here is corrected for that. In five defects' cells with the usual potentials, a cutoff of 600 eV or four k-points moved an element's in r²SCAN by under 1% on average. No larger cell was tried, and no second code has repeated a film.", "lab_check": "Against seven measured couplings of Zn, Ga and O in crystalline oxides and hydroxides, r²SCAN's median miss was 20%, which misses our bar of 15%, LAK's 20% and HSE06's 18%. r²SCAN's were 20 to 26% too small at three Ga, 43% at the one Zn, and up to 17% too large at three O. With semicore potentials, which we tried afterwards, its median miss was 18%. We found none at In or H, or in a film.", "series": "Quadrupole couplings: single H atoms in oxygen vacancies in amorphous In–Ga oxide (In:Ga = 3:1)", "cell": {"name": "cell 5, site 89", "atoms_with_no_defect": "In54 Ga18 O108", "side_Å": 13.21, "film's_density_g/cm³": 6.51}, "charge": "+1", "hydrogen_is": "H on metal", "metals_about_the_vacant_site_in_the_perfect_film": "In4", "atoms_within_4_Å_of_the_defect_or_described_below,_by_their_numbers_in_this_cell,_xyz_in_Å": "the vacant site: -0.16 0.12 -0.34; H 179: 0.00 0.00 0.00; In 6: 0.91 1.40 1.05; In 2: -1.28 -0.95 1.39; In 10: 0.97 -1.07 -1.89; In 35: -2.02 1.32 -1.18; O 135: -0.78 2.48 0.11; O 85: 0.27 -2.52 -0.66; O 96: -2.73 0.55 0.77; O 168: -0.66 0.93 2.64; O 148: 0.39 -1.89 2.20; O 122: 1.50 0.80 -2.68; O 79: 2.82 -0.80 -0.70; O 111: 2.01 2.51 -0.48; O 136: 2.57 0.39 1.92; O 99: -2.76 -0.21 -2.31; O 153: -2.30 -2.35 0.07; O 143: -0.90 2.20 -2.90; In 29: 0.23 3.43 -1.60; O 139: -0.15 -1.03 -3.71; In 18: -2.09 2.36 1.92; In 34: 1.59 -3.26 0.79; In 23: 3.23 1.22 -1.65", "nuclei": [{"nucleus": "²H of atom 179", "is": "an H on metal", "neighbours_(and_how_many_O_each_metal_has)": "In at 1.97 Å (5 O), In at 2.12 Å (5 O), In at 2.38 Å (5 O); nearest O at 2.60 and 2.62 Å", "C_Q_MHz": {"r²SCAN": -0.023, "LAK": -0.024, "HSE06": -0.024}, "η": {"r²SCAN": 0.6, "LAK": 0.59, "HSE06": 0.58}}, {"nucleus": "¹⁷O of atom 143", "is": "the most changed O within 4 Å", "neighbours_(and_how_many_O_each_metal_has)": "In at 2.11 Å (5 O), In at 2.23 Å (5 O), In at 2.25 Å (6 O), In at 2.30 Å (6 O)", "from_the_defect_Å": 3.38, "in_the_perfect_film": "In at 2.14 Å (6 O), In at 2.20 Å (5 O), In at 2.22 Å (6 O), In at 2.25 Å (6 O)", "moved_from_there_Å": 0.19, "in_the_perfect_film_in_r²SCAN": {"C_Q_MHz": -1.51, "η": 0.22}, "C_Q_MHz": {"r²SCAN": -2.11, "LAK": -2.05, "HSE06": -2.17}, "η": {"r²SCAN": 0.57, "LAK": 0.61, "HSE06": 0.56}}, {"nucleus": "¹¹⁵In of atom 6", "is": "the nearest metal to an H on metal", "neighbours": "O at 2.13, 2.16, 2.19, 2.21 and 2.28 Å; H at 1.97 Å; nearest metal In at 3.23 Å", "from_the_defect_Å": 1.97, "in_the_perfect_film": "O at 2.11, 2.16, 2.16, 2.19, 2.26 and 2.29 Å; nearest metal In at 3.27 Å", "moved_from_there_Å": 0.14, "in_the_perfect_film_in_r²SCAN": {"C_Q_MHz": 115, "η": 0.52}, "C_Q_MHz": {"r²SCAN": -104, "LAK": -103, "HSE06": -109}, "η": {"r²SCAN": 0.9, "LAK": 0.93, "HSE06": 0.9}}], "other_atoms_within_4_Å": {"columns": "the atom (and its neighbours), its distance from the defect in Å, C_Q in MHz in the perfect film in r²SCAN, the same here in r²SCAN, LAK and HSE06, and η here in r²SCAN", "rows": ["In 2 (5 O and 1 H, was 6 O) 2.12 198 -245 -244 -258 0.91", "In 10 (5 O and 1 H, was 5 O) 2.26 -147 -322 -321 -343 0.78", "In 35 (5 O, was 6 O) 2.36 -114 -245 -245 -261 0.61", "O 135 (In4, was In3Ga) 2.48 1.76 2.77 2.62 2.89 0.82", "O 85 (In3) 2.62 4.71 5.27 4.98 5.47 0.38", "O 96 (In4) 2.83 2.04 -2.00 -1.94 -2.08 0.76", "O 168 (In4) 2.88 2.12 1.90 1.79 2.02 0.41", "O 148 (In4) 2.93 -3.04 -3.24 -3.05 -3.40 0.30", "O 122 (In3, was In4) 2.94 1.82 4.67 4.31 4.95 0.13", "O 79 (In3Ga) 3.01 -3.24 -2.93 -2.80 -3.01 0.54", "O 111 (In4, was In3) 3.23 4.00 1.08 1.02 1.15 0.66", "O 136 (In3Ga) 3.23 -1.56 -1.87 -1.74 -1.95 0.69", "O 99 (In4) 3.28 -1.51 -2.85 -2.63 -2.99 0.62", "O 153 (In4) 3.29 -2.29 -2.76 -2.67 -2.83 0.26", "In 29 (5 O) 3.56 -300 -393 -388 -418 0.43", "O 139 (In4) 3.57 3.20 2.28 2.11 2.44 0.89", "In 18 (6 O, was 5 O) 3.69 -250 176 174 186 0.93", "In 34 (6 O) 3.71 284 304 301 319 0.70", "In 23 (5 O) 3.80 214 -283 -282 -300 0.41"]}, "run_times": ["r²SCAN ground state, with core levels and field gradients, in VASP, 2 runs (180 atoms): 562 to 576 s each on 16 vCPUs (AMD EPYC, Intel Xeon).", "LAK ground state, with core levels and field gradients, in VASP (180 atoms): 1,113 s on 16 vCPUs (AMD EPYC).", "HSE06 ground state, with core levels and field gradients, in VASP (180 atoms): 3,035 s on 16 vCPUs (Intel Xeon)."]}